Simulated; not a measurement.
{"reaction": "NiBr2 + H2 → NiHBr + HBr", "what": "Exchange of Br in nickel dibromide with H2, in the gas", "about": "Each species is calculated as one uncharged molecule in vacuum, in its lowest form found, whatever its form in a real solid, liquid or vapour. Molecules are chosen to fill series, and some have never been made.", "series": ["Exchange of X in NiX2 with H2, in the gas", "Exchange of Br in NiBr2 with a co-reactant, in the gas"], "method": {"program": "The DFT code, in Gaussian basis sets, with all electrons and scalar relativity (X2C).", "structures": "Shapes, conformers and spins were searched with the learned potential OrbMol-v2. The lowest few of each spin were then relaxed in PBE0-D3(BJ), which also gave the harmonic vibrations. That used x2c-TZVPPall on C and H, and the energies' basis on other atoms.", "energies": "Single points on those structures, each with a search for lower electronic states, in x2c-TZVPPall (quadruple zeta from K on) with added diffuse functions, and with no counterpoise correction. Open shells are unrestricted, and so is a singlet where that lowers it. Each species has the spin that is lowest in ωB97M-V, which is the main method. ωB97M(2) is a double hybrid. Its second-order term can fail badly for a partly filled d shell, above all in the first row.", "CCSD(T)": "On restricted Hartree–Fock orbitals, in x2c-TZVPPall, plus MP2's change on going to x2c-QZVPPall with added diffuse functions. Hf to Hg instead have cc-pwCVTZ-PP and cc-pwCVQZ-PP, with core potentials. The valence is correlated, with any shells just under it, and the rest is frozen. It isn't extrapolated to a complete basis. Where CCSD(T)'s reference wasn't Hartree–Fock's lowest determinant, both runs of MP2 kept that reference, by maximum overlap. ", "thermal_terms": "An ideal gas at 1 bar, of rigid rotors with PBE0-D3(BJ)'s unscaled harmonic vibrations. The entropy of modes under about 100 cm⁻¹ is damped by Grimme's formula. Only one conformer counts, so entropies and free energies of floppy molecules are rough. All the methods share these terms, and the spin–orbit shift.", "charges_and_bond_orders": "Intrinsic charges and spin populations come from the DFT code's own form of intrinsic atomic orbitals, and bond orders are Wiberg–Mayer indices in similar orbitals.", "spin_orbit_coupling": "Only degenerate radicals' first-order lowering is counted, from their PBE0 orbitals, or for a free atom from the DFT code's built-in PBE atom."}, "check_against_measurements": "This reaction counts as unchecked, as the check had too few cases like it. On 30 measured exchange enthalpies (nearly all the mean, per ligand, of replacing all of a centre's halides, methyls or hydrides with HF or water), ωB97M-V is off by a mean of 5 kJ/mol (11%), and passes the marks that were set beforehand.", "check_of_the_search": "Of 139 random reactions that were searched again, with 2.5 times the effort and other random starts, 0 of 263 species and 2 of 32 saddles came out over 4 kJ/mol lower. The largest fall in a barrier was 41 kJ/mol (13%). The reaction enthalpies moved by a mean of 0.1 kJ/mol (0.04%). That leaves out 1 whose repeat hadn't ended.", "doubts": ["Some of these results are doubtful; see the notes after them."], "products_less_reactants": {"enthalpy_at_298_K_kJ_per_mol": {"ωB97M-V": 143.9, "PBE0-D3(BJ)": 149.0, "r²SCAN-D4": 162.4, "ωB97M(2)": 157.2, "CCSD(T)": 151.6}, "agreement": "The 5 values agree on its sign. They span 19 kJ/mol, or 13% of ωB97M-V's.", "its_parts_kJ_per_mol": {"ωB97M-V electronic energy": 146.6, "spin–orbit shift": 0.4, "PBE0-D3(BJ) zero-point energy": 0.3, "heating to 298 K": -3.4}, "PBE0-D3(BJ)_entropy_at_298_K_J_per_mol_K": 43, "ωB97M-V_Gibbs_energy_at_1_bar_kJ_per_mol": {"298 K": 131, "500 K": 121, "700 K": 112}, "D3(BJ)_dispersion's_part_of_PBE0's_value_kJ_per_mol": 2.5}, "barrier": {"path": "One step, in the reactant's spin, in which one molecule of the co-reactant binds to the centre, and passes a hydrogen to the leaving ligand's donor atom. No other mechanism was searched, and one may be faster. Oxidative addition followed by reductive elimination, a common path on a centre with d electrons to spare, wasn't searched.", "search": "It's the lowest found in 16 tries with the learned potential OrbMol-v2, refined in PBE0-D3(BJ). It was followed downhill to both sides in PBE0-D3(BJ) too.", "check_against_measurements": "This kind of step is unchecked, as the check had no such case. A check on 9 measured activation energies (of β-hydride elimination from alkyls of B, Al and Ga, and of the decay of SiH4, Si2H6 and GeH4) missed its marks, as only 5 gave a saddle in PBE0. With ωB97M-V added for such saddles, 9 of the same cases give one, and ωB97M-V is off by a mean of 10 kJ/mol (6.3%), and most on Si2H6, whose saddle lies under its products. Its changes between like molecules are 83% off, and too few are clear for a verdict.", "notes": ["In enthalpy the saddle lies below the separate products, so parting those takes more than this barrier."], "from_the_separate_reactants_to_the_saddle_without_tunnelling": {"enthalpy_at_298_K_kJ_per_mol": {"ωB97M-V": 118.8, "PBE0-D3(BJ)": 117.3, "r²SCAN-D4": 124.9, "ωB97M(2)": 126.1, "CCSD(T)": 124.8}, "agreement": "The 5 values agree on its sign. They span 9 kJ/mol, or 7% of ωB97M-V's.", "its_parts_kJ_per_mol": {"ωB97M-V electronic energy": 120.9, "spin–orbit shift": 0.4, "PBE0-D3(BJ) zero-point energy": 3.8, "heating to 298 K": -6.3}, "PBE0-D3(BJ)_entropy_at_298_K_J_per_mol_K": -73, "ωB97M-V_Gibbs_energy_at_1_bar_kJ_per_mol": {"298 K": 141, "500 K": 156, "700 K": 171}, "D3(BJ)_dispersion's_part_of_PBE0's_value_kJ_per_mol": -3.9}, "saddle_in_PBE0-D3(BJ)": {"imaginary_wavenumber_cm⁻¹": 392, "breaking": [{"bond": "H–H", "length_Å": 1.85, "order": 0.06}, {"bond": "Ni–Br", "length_Å": 2.637, "order": 0.21}], "forming": [{"bond": "Br–H", "length_Å": 1.452, "order": 0.86}, {"bond": "Ni–H", "length_Å": 1.536, "order": 0.62}], "moving_hydrogen's_intrinsic_charge_e": 0.19, "centre's_intrinsic_charge_e": 0.99, "atoms_Å": "Ni 0.000 0.000 0.000; Br -0.173 -2.456 -0.946; Br 2.039 0.917 0.153; H -1.331 -0.247 0.727; H -1.174 -1.925 -0.038"}}, "rates": {"method": "Transition-state theory for this one path, with no tunnelling or recrossing, for a free precursor molecule in 100 Pa of the co-reactant. It's capped where the step or its reverse would outrun the collisions of hard spheres 5 Å across. Oxidative addition followed by reductive elimination, a common path on a centre with d electrons to spare, wasn't searched. It's the forward rate alone, in the high-pressure limit, so a small molecule at a reactor's pressure can be far slower, and a surface far faster. The rates aren't checked against measurements, and an error of 10 kJ/mol changes one 8-fold at 300 °C. The methods share their entropies, whose error can be tenfold too, and isn't in the spread.", "200 °C": {"log10_of_the_rate_per_s": {"ωB97M-V": -7.0, "PBE0-D3(BJ)": -7.3, "r²SCAN-D4": -8.8, "ωB97M(2)": -8.3, "CCSD(T)": -7.6}, "spread_across_methods_in_powers_of_ten": 1.9, "in_ωB97M-V": {"set_by": "the saddle", "ΔH_kJ_per_mol": 117, "log10_of_the_prefactor_of_exp(−ΔH/RT)_per_s": 5.9}}, "300 °C": {"log10_of_the_rate_per_s": {"ωB97M-V": -4.6, "PBE0-D3(BJ)": -4.5, "r²SCAN-D4": -5.7, "ωB97M(2)": -5.3, "CCSD(T)": -5.2}, "spread_across_methods_in_powers_of_ten": 1.2, "in_ωB97M-V": {"set_by": "the saddle", "ΔH_kJ_per_mol": 116, "log10_of_the_prefactor_of_exp(−ΔH/RT)_per_s": 5.9}}, "400 °C": {"log10_of_the_rate_per_s": {"ωB97M-V": -3.0, "PBE0-D3(BJ)": -2.9, "r²SCAN-D4": -3.5, "ωB97M(2)": -3.5, "CCSD(T)": -3.4}, "spread_across_methods_in_powers_of_ten": 0.7, "in_ωB97M-V": {"set_by": "the saddle", "ΔH_kJ_per_mol": 115, "log10_of_the_prefactor_of_exp(−ΔH/RT)_per_s": 6.0}}}, "species": [{"species": "NiBr2", "name": "nickel dibromide", "formula": "Br2Ni", "spin": "triplet", "⟨S²⟩_in_ωB97M-V": 2.008, "spins_tried": ["singlet", "triplet"], "electronic_energies_of_other_low_spins_over_this_one_kJ_per_mol": {"broken-symmetry singlet (a mixture of spins, with ⟨S²⟩ = 1.01 in ωB97M-V)": {"ωB97M-V": 65.0, "PBE0-D3(BJ)": 55.0, "r²SCAN-D4": 53.8, "ωB97M(2)": 46.2}}, "starts_relaxed": {"by the learned potential": 14, "by DFT, until clearly higher": 7}, "in_PBE0-D3(BJ)": {"bonds_to_the_centre": [{"ligand": "Br", "count": 2, "distances_Å": {"Ni–Br": 2.19}, "bond_order": 0.77, "relaxed_force_constant_N_per_m": 224, "ligand's_intrinsic_charge_e": -0.52}], "angles_degrees": {"Br–Ni–Br": [180]}, "centre's_charge_e": {"intrinsic": 1.04, "Bader": 0.93}, "centre's_intrinsic_spin_population": 1.65, "dipole_moment_D": 0.0, "highest_filled_level_eV": -8.67, "orbital_gap_eV": 4.19, "zero_point_energy_kJ_per_mol": 4.6, "entropy_at_298_K_J_per_mol_K": 305, "strongest_harmonic_infrared_bands_[cm⁻¹,km/mol]": [[418, 98]], "atoms_Å": "Ni 0.000 0.000 0.000; Br -1.180 -1.802 -0.395; Br 1.182 1.801 0.397"}}, {"species": "H2", "name": "hydrogen", "formula": "H2", "smiles": "[H][H]", "spin": "singlet"}, {"species": "NiHBr", "name": "bromohydridonickel", "formula": "HBrNi", "spin": "triplet", "⟨S²⟩_in_ωB97M-V": 2.007, "spins_tried": ["singlet", "triplet"], "electronic_energies_of_other_low_spins_over_this_one_kJ_per_mol": {"broken-symmetry singlet (a mixture of spins, with ⟨S²⟩ = 0.79 in ωB97M-V)": {"ωB97M-V": 48.7, "PBE0-D3(BJ)": 49.2, "r²SCAN-D4": 45.2, "ωB97M(2)": 22.5}}, "starts_relaxed": {"by the learned potential": 18, "by DFT, until clearly higher": 6}, "in_PBE0-D3(BJ)": {"bonds_to_the_centre": [{"ligand": "H", "count": 1, "distances_Å": {"Ni–H": 1.509}, "bond_order": 0.73, "relaxed_force_constant_N_per_m": 217, "ligand's_intrinsic_charge_e": -0.38}, {"ligand": "Br", "count": 1, "distances_Å": {"Ni–Br": 2.24}, "bond_order": 0.59, "relaxed_force_constant_N_per_m": 195, "ligand's_intrinsic_charge_e": -0.62}], "angles_degrees": {"Br–Ni–H": [151]}, "centre's_charge_e": {"intrinsic": 1.0, "Bader": 0.85}, "centre's_intrinsic_spin_population": 1.81, "dipole_moment_D": 2.13, "highest_filled_level_eV": -8.11, "orbital_gap_eV": 3.92, "zero_point_energy_kJ_per_mol": 15.4, "entropy_at_298_K_J_per_mol_K": 280, "strongest_harmonic_infrared_bands_[cm⁻¹,km/mol]": [[294, 14], [335, 74], [1939, 239]], "atoms_Å": "Ni 0.000 0.000 0.000; H 1.471 0.235 0.243; Br -1.930 0.540 -1.001"}}, {"species": "HBr", "name": "hydrogen bromide", "formula": "HBr", "smiles": "Br", "spin": "singlet"}], "notes_on_the_results": {"doubts": ["The DFT code warned of NiBr2 in CCSD(T) (reference not lowest), so that method's value is less sure.", "The DFT code warned of NiHBr in ωB97M-V (unstable start), so that method's value is less sure.", "The DFT code warned of NiHBr in ωB97M(2) (unstable start), so that method's value is less sure.", "The DFT code warned of NiHBr in r²SCAN-D4 (unstable start), so that method's value is less sure.", "CCSD(T) is unsure for the saddle, whose T1 diagnostic is 0.042."]}, "run_times": ["search over shapes, conformers and spins, with the learned potential OrbMol-v2, 4 runs (2 to 3 atoms): 8 to 15 s each on 4 vCPUs (AMD EPYC).", "PBE0-D3(BJ) relaxations and vibrations, in the DFT code, 4 runs (2 to 3 atoms): 3 to 3,116 s each on 4 vCPUs (AMD EPYC).", "single points in four functionals, with PBE0's charges and bond orders, in the DFT code, 7 runs (2 to 5 atoms): 10 to 439 s each on 4 vCPUs (AMD EPYC).", "CCSD(T) in a triple-zeta basis, and MP2 in a quadruple-zeta one, in the DFT code, 3 runs (3 to 5 atoms): 152 to 255 s each on 8 vCPUs (AMD EPYC).", "CCSD(T) in a triple-zeta basis, and MP2 in a quadruple-zeta one, in the DFT code, 3 runs (2 to 3 atoms): 3 to 137 s each on 4 vCPUs (AMD EPYC).", "search for the saddle point, with the learned potential OrbMol-v2 (5 atoms): 44 s on 4 vCPUs (AMD EPYC).", "PBE0-D3(BJ) saddle search and vibrations, in the DFT code (5 atoms): 956 s on 4 vCPUs (AMD EPYC)."]}